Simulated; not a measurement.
{"formula": "CaFeCoAs2", "space_group": "I-4m2", "property": "magnetic ordering temperature, exchange couplings and magnons", "method": {"name": "r²SCAN linear response, with a classical Monte Carlo", "program": "The DFT code and UppASD 6.0.2"}, "notes": ["The spins are turned slightly, with all the electrons free to relax, and the energy is mapped on E = −Σ J e·e over pairs of unit vectors, so a positive J favours parallel spins.", "The model leaves out anisotropy, which can hold a collinear order against a small gain.", "The Curie–Weiss temperature is much rougher than an ordering temperature, and can have the wrong sign where couplings compete.", "A coupling's neighbours are the number of such pairs that an atom of its first site has, on average.", "The remaining notes are on the crystal's structure and ground state.", "r²SCAN puts the magnetic metals Cr, Fe and Co too low in energy beside many of their compounds, so one that has been made can seem unstable, most of all where that element is among its competing phases.", "r²SCAN can give a metal moments that are too large, or that the real one lacks, and can choose the wrong order."], "caution": "Some of these results are doubtful; see the notes after them.", "values": {"neel_temperature_K": 433, "mean_field_temperature_K": 720, "curie_weiss_temperature_K": -762, "model_keeps_the_order": false, "magnon_bandwidth_meV": null, "mean_spins_with_what_they_induce_μB": {"Fe": 2.47, "Co": 1.45}, "chief_couplings": [{"pair": "Fe–Co", "distance_Å": 2.79, "neighbours": 2, "spins": "opposed", "J_meV": -58.5}, {"pair": "Fe–Co", "distance_Å": 2.79, "neighbours": 2, "spins": "parallel", "J_meV": 16.1}, {"pair": "Fe–Co", "distance_Å": 5.65, "neighbours": 2, "spins": "opposed", "J_meV": -6.2}, {"pair": "Fe–Fe", "distance_Å": 3.95, "neighbours": 4, "spins": "opposed", "J_meV": -39.8}, {"pair": "Fe–Fe", "distance_Å": 5.58, "neighbours": 2, "spins": "parallel", "J_meV": 10.8}, {"pair": "Fe–Fe", "distance_Å": 5.58, "neighbours": 2, "spins": "parallel", "J_meV": -8.3}, {"pair": "Fe–Fe", "distance_Å": 6.3, "neighbours": 4, "spins": "opposed", "J_meV": 6.3}, {"pair": "Fe–Fe", "distance_Å": 6.3, "neighbours": 4, "spins": "parallel", "J_meV": 0.8}, {"pair": "Co–Co", "distance_Å": 3.95, "neighbours": 4, "spins": "opposed", "J_meV": -13.6}]}, "structure": {"cell": {"a": 3.948, "c": 11.302}, "sites": [["Ca", "2a", 0, 0, 0], ["Fe", "2c", 0, 0.5, 0.25], ["Co", "2d", 0, 0.5, 0.75], ["As", "4e", 0, 0, 0.3643]], "relaxed_in": "r²SCAN", "starting_structure": "a calculated one from the Alexandria database"}, "ground_state": {"method": "r²SCAN", "program": "dft", "energy_above_hull_meV_per_atom": 98, "magnetic_order": "antiferromagnetic"}, "notes_on_the_results": {"notes": ["In this calculation it is a metal.", "All of one atom's couplings add up to: Fe +332, Co +225 meV. In such a sum each counts as positive where it favours this order. The model fades them out between 12 and 24 Å, and each sum is of the faded ones, though the chief couplings are given whole. Pairs that the crystal's symmetry relates have different couplings in this order, which no Heisenberg model on a rigid lattice would give. The couplings are therefore averaged for all but the magnons, and then add up to: Fe +188, Co +70.8 meV. In the model, parallel spins lie 159 meV per spin above this order, with the structure held.", "Cooled in UppASD, the model ends in a spiral or canted state, 0.17 meV per spin below this order. That gain is 0.3% of the cooled state's energy. In that state the Fe–Co pairs at 5.65 Å that are opposed in this order have a mean cosine of −0.77, and the Fe–Fe pairs at 11.97 Å that are opposed in this order have a mean cosine of −0.17.", "In a classical Monte Carlo (UppASD) the cooled state orders at 433 K, against 720 K in mean field. That state isn't the collinear order that was calculated, but is nearly level with it and has no net moment either, so its temperatures are taken for the crystal's. Couplings that oppose this order cancel 38% of those that favour it. The Monte Carlo's figure is sensitive to errors in that share.", "The response is on a k-mesh of 675 points, with a smearing of 0.1 eV.", "A metal's distant couplings converge slowly. In our test on 142 metals of up to 16 atoms, by the force theorem, a k-mesh 1.5 times as fine, with the couplings faded out by 36 Å, changed the mean-field temperature by a median 1%. It changed those stiffnesses and magnon speeds that we would give as values by a median 3%, and one in ten by over 14%, and it reversed the order's stability against small turns in 9 of the metals."]}, "run_times": {"this_property": ["r²SCAN single point (10 atoms, 96 k-points, spin-polarised, light settings): 15 s on 4 vCPUs (AMD EPYC).", "r²SCAN single point with exchange couplings (10 atoms, 675 k-points, spin-polarised): 4.0 min on 16 vCPUs (Intel Xeon).", "UppASD, classical Heisenberg Monte Carlo temperature scan with the model's ground state and spin waves (4 spins and 2,624 couplings per cell, supercells of some thousands of spins): 9.5 min on 4 vCPUs (Intel Xeon).", "Together these used 1.7 vCPU-hours."]}}